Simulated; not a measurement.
{"formula": "Rb3PO4", "space_group": "Pnma", "property": "electric field gradients and quadrupole couplings", "method": {"name": "r²SCAN", "program": "dft", "known_error": "In our tests on 74 crystals, 83 quadrupole couplings of various elements lay typically 10% from the measured ones, and within 25% four times in five, though small ones can be far off."}, "notes": ["The gradients are for atoms at rest. Vzz is the tensor's principal value of largest size. A coupling is the size of eQVzz/h, for the isotope's tabulated quadrupole moment Q (Stone, IAEA, INDC(NDS)-0833, 2021). A site's number counts its element's sites in the structure's order.", "The remaining notes are on the crystal's structure and ground state.", "The gap in r²SCAN is typically 20 to 30% too narrow, by our tests."], "caution": "Some of these results are doubtful; see the notes after them.", "structure": {"cell": {"a": 11.674, "b": 8.439, "c": 6.188}, "sites": [["Rb", "4c", 0.0716, 0.25, 0.1369], ["Rb", "8d", 0.1438, 0.0076, 0.6913], ["P", "4c", 0.3856, 0.25, 0.7805], ["O", "4c", 0.2722, 0.25, 0.9119], ["O", "4c", 0.4875, 0.25, 0.9427], ["O", "8d", 0.1084, 0.5988, 0.1385]], "relaxed_in": "r²SCAN", "starting_structure": "a calculated one from the Materials Project"}, "values": {"sites": {"Rb1": {"Vzz_1e21_V_per_m2": 3.68, "asymmetry": 0.36, "Vzz_axis": "at 75° to its shortest bond (to O)", "isotope": "87Rb", "quadrupole_coupling_size_MHz": 11.9, "highest_NQR_line_MHz": 6.06}, "Rb2": {"Vzz_1e21_V_per_m2": 4.22, "asymmetry": 0.46, "Vzz_axis": "at 57° to its shortest bond (to O)", "isotope": "87Rb", "quadrupole_coupling_size_MHz": 13.6, "highest_NQR_line_MHz": 7.05}, "P": {"Vzz_1e21_V_per_m2": -0.43, "asymmetry": 0.98}, "O1": {"Vzz_1e21_V_per_m2": 8.0, "asymmetry": 0.03, "isotope": "17O", "quadrupole_coupling_size_MHz": 4.95, "highest_NQR_line_MHz": 1.49}, "O2": {"Vzz_1e21_V_per_m2": 8.11, "asymmetry": 0.06, "isotope": "17O", "quadrupole_coupling_size_MHz": 5.02, "highest_NQR_line_MHz": 1.51}, "O3": {"Vzz_1e21_V_per_m2": 7.86, "asymmetry": 0.03, "isotope": "17O", "quadrupole_coupling_size_MHz": 4.86, "highest_NQR_line_MHz": 1.46}}}, "ground_state": {"method": "r²SCAN", "program": "dft", "energy_above_hull_meV_per_atom": 0, "magnetic_order": "none"}, "notes_on_the_results": {"notes": ["Where the asymmetry is near 1, Vzz's sign and axis say little."]}, "run_times": {"this_property": ["r²SCAN single point with electric field gradients (32 atoms, 72 k-points): 14 s on 16 vCPUs (AMD EPYC)."]}}